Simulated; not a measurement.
{"formula": "Ti2AlSn", "space_group": "I-4m2", "property": "electric field gradients and quadrupole couplings", "method": {"name": "r²SCAN", "program": "dft", "known_error": "In our tests on 74 crystals, 83 quadrupole couplings of various elements lay typically 10% from the measured ones, and within 25% four times in five, though small ones can be far off."}, "notes": ["The gradients are for atoms at rest. Vzz is the tensor's principal value of largest size. A coupling is the size of eQVzz/h, for the isotope's tabulated quadrupole moment Q (Stone, IAEA, INDC(NDS)-0833, 2021). A site's number counts its element's sites in the structure's order.", "Spin–orbit coupling is left out, which can move the gradients at and beside Sn. In our tests it moved some heavy elements' by next to nothing, and Bi's in Bi₂Se₃ by over half."], "caution": "Some of these results are doubtful; see the notes after them.", "structure": {"cell": {"a": 3.966, "c": 8.983}, "sites": [["Ti", "2a", 0, 0, 0], ["Ti", "2c", 0, 0.5, 0.25], ["Al", "2b", 0, 0, 0.5], ["Sn", "2d", 0, 0.5, 0.75]], "relaxed_in": "r²SCAN", "starting_structure": "a calculated one from the Alexandria database"}, "values": {"sites": {"Ti1": {"Vzz_1e21_V_per_m2": -2.32, "asymmetry": 0.0, "isotope": "49Ti", "quadrupole_coupling_size_MHz": 13.9, "highest_NQR_line_MHz": 2.97}, "Ti2": {"Vzz_1e21_V_per_m2": -5.39, "asymmetry": 0.0, "isotope": "49Ti", "quadrupole_coupling_size_MHz": 32.2, "highest_NQR_line_MHz": 6.9}, "Al": {"Vzz_1e21_V_per_m2": 2.42, "asymmetry": 0.0, "Vzz_axis": "along c", "isotope": "27Al", "quadrupole_coupling_size_MHz": 8.58, "highest_NQR_line_MHz": 2.57}, "Sn": {"Vzz_1e21_V_per_m2": 15.2, "asymmetry": 0.0}}}, "ground_state": {"method": "r²SCAN", "program": "dft", "energy_above_hull_meV_per_atom": 68, "magnetic_order": "none"}, "notes_on_the_results": {"notes": ["By Löwdin's projections, Al's p orbital along the axis of Vzz holds 0.71 electrons, and the two across it 0.89 each on average. These counts move charge from anions to cations, so they compare only between sites with like neighbours, and to about 0.03 electron. In our tests an imbalance of under 0.2 electron followed the gradient poorly.", "At Ti1, Ti2 and Sn, a coarser mesh of k-points may change the gradient by up to a quarter, or by 0.04 × 10²¹ V/m² where it is small."]}, "run_times": {"this_property": ["r²SCAN single point with electric field gradients (4 atoms, 16,000 k-points): 19 s on 16 vCPUs (AMD EPYC).", "r²SCAN single point with electric field gradients (4 atoms, 5,400 k-points): 26 s on 4 vCPUs (AMD EPYC).", "r²SCAN single point (4 atoms, 3,200 k-points): 21 s on 4 vCPUs (AMD EPYC).", "Together these used 8.2 vCPU-minutes."]}}